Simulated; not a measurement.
{"formula": "CaBi2SnO8", "space_group": "Cmmm", "property": "relaxed structure and formation energy", "method": {"name": "r²SCAN", "program": "dft", "known_error": "On oxides and halides in our tests, it missed measured formation enthalpies by 0.07 eV per atom and volumes by 1% on average. Its competing phases and elements may have used any of our builds. Put on one zero, their energies agreed within 0.13 meV per atom in nine of ten, but about one magnetic run in fifty ended in another state."}, "notes": ["A learned potential took the relaxation's first steps, and DFT finished it. No distortion of lower symmetry was looked for, except any that an order of spins or orbitals brings, so the crystal may be unstable against one.", "The values with spin–orbit coupling rest on a further run, with no atom moved. All the others leave it out. In our tests on four compounds of Pb, formation energies lay 0.12 eV per atom below measured enthalpies on average without the coupling, and 0.03 below with it.", "The hull is built from a list of measured and predicted phases of these elements, in the same method. Most of those were relaxed by a learned potential and then loosely by DFT, which in a few left the potential's cell as it was.", "Without spin–orbit coupling, which lowers free atoms of Tl, Pb, Bi and Po, the cohesive energy is too high.", "A label such as O1 counts that element's sites, in the structure's order.", "Our list of phases has no other structure of this formula, so none was compared.", "Its two gaps alone don't show whether spin–orbit coupling has inverted the bands.", "The gap of an oxide of Zn, Cd, In or tetravalent Sn in r²SCAN is often half the real one."], "caution": "Some of these results are doubtful; see the notes after them.", "structure": {"cell": {"a": 6.79, "b": 7.122, "c": 6.729}, "sites": [["Ca", "2a", 0, 0, 0], ["Bi", "4l", 0, 0.5, 0.2515], ["Sn", "2d", 0, 0, 0.5], ["O", "4i", 0, 0.3181, 0], ["O", "4j", 0, 0.3016, 0.5], ["O", "8o", 0.1976, 0, 0.2716]], "relaxed_in": "r²SCAN", "before_relaxation": {"source": "a calculated one from the Alexandria database", "space_group": "Cmmm", "cell": {"a": 6.907, "b": 7.258, "c": 6.83}, "sites": [["Ca", "2a", 0, 0, 0], ["Bi", "4l", 0, 0.5, 0.2518], ["Sn", "2d", 0, 0, 0.5], ["O", "4i", 0, 0.3173, 0], ["O", "4j", 0, 0.3018, 0.5], ["O", "8o", 0.1949, 0, 0.2704]]}}, "values": {"formation_energy_eV_per_atom": -1.533, "energy_above_hull_meV_per_atom": 71, "cohesive_energy_eV_per_atom": 4.25, "band_gap_eV": 0.07, "gap_is_direct": true, "least_direct_gap_eV": 0.07, "density_g_per_cm3": 7.19, "volume_Å3_per_atom": 13.56, "magnetic_order": "none", "formation_energy_with_spin_orbit_eV_per_atom": -1.453, "band_gap_with_spin_orbit_eV": 0.12, "least_direct_gap_with_spin_orbit_eV": 0.12, "dimensions_of_bonding": 3, "is_polar": false, "nearest_neighbours_Å": {"Sn–O": 2.04, "Bi–O": 2.06, "Ca–O": 2.27}, "neighbours": {"Ca": "6 O at 2.27 Å [CaO₆ octahedron, angles 73 to 107°]", "Bi": "6 O (2 at 2.06, 2 at 2.13 and 2 at 2.19 Å) [BiO₆ octahedron, angles 75 to 102°]", "Sn": "6 O (4 at 2.04 and 2 at 2.15 Å) [SnO₆ octahedron, angles 82 to 98°]", "O1": "2 Bi at 2.13 Å and 1 Ca at 2.27 Å", "O2": "1 Sn at 2.15 Å and 2 Bi at 2.19 Å", "O3": "1 Sn at 2.04 Å, 1 Bi at 2.06 Å and 1 Ca at 2.27 Å"}, "shortest_distances_of_other_pairs_Å": {"Bi–Bi": 3.34, "Ca–Sn": 3.36, "Bi–Sn": 3.78, "Ca–Bi": 3.79}, "lowest_mixture_of_other_formulas": [{"formula": "Ca2Bi2O7", "space_group": "Imma", "share_of_atoms": 0.458, "formation_energy_eV_per_atom": -1.86, "structure_is_by_analogy": true}, {"formula": "Bi2Sn2O7", "space_group": "Cc", "share_of_atoms": 0.458, "formation_energy_eV_per_atom": -1.634, "structure_is_from": "OQMD"}, {"formula": "O2", "space_group": "C2/m", "share_of_atoms": 0.083, "formation_energy_eV_per_atom": -0.028, "structure_is_from": "the Materials Project"}], "energy_above_that_mixture_meV_per_atom": 71}, "notes_on_the_results": {"notes": ["With a gap as narrow as this crystal's, r²SCAN can put the wrong valley lowest, as it does in Ge.", "Through its 6 O, Ca shares edges with 2 Sn, and corners with 8 Bi. Through its 6 O, Bi shares edges with 2 Bi, and corners with 4 Ca and 4 Sn. Through its 6 O, Sn shares edges with 2 Ca, and corners with 8 Bi.", "The formation energy is relative to fcc Ca, rhombohedral Bi, grey Sn and O₂ molecules.", "No moments survive from a start with parallel spins.", "The band gap is direct, at Γ."]}, "run_times": {"relaxation_and_ground_state": ["The learned potential PET-MAD, first guess at the structure, which DFT may not use (12 atoms): 13 s on 4 vCPUs (AMD EPYC).", "r²SCAN single point, 4 runs (12 atoms): from 9 s (108 k-points, light settings) to 13 s (108 k-points, spin-polarised, light settings) on 4 vCPUs (AMD EPYC), summing to 41 s.", "r²SCAN single point (12 atoms, 576 k-points): 8 s on 16 vCPUs (AMD EPYC).", "r²SCAN relaxation (12 atoms, 256 k-points, 5 steps): 11 s on 16 vCPUs (AMD EPYC).", "r²SCAN single point with band energies (12 atoms, 256 k-points, bands at 244 k-points): 9 s on 16 vCPUs (AMD EPYC).", "r²SCAN single point with band energies (12 atoms, 256 k-points, bands at 4 k-points): 16 s on 4 vCPUs (AMD EPYC).", "r²SCAN+SOC single point with band energies, 2 runs (12 atoms, 192 k-points): 12 s (with a search for the band edges over many further k-points) and 18 s (bands at 9 k-points) on 16 vCPUs (AMD EPYC).", "Together these used 20 vCPU-minutes."]}}